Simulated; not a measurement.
{"formula": "SrMgCoF6", "space_group": "P-31c", "property": "surface energy and band edges", "of": {"face": "(1 0 -1 2)", "termination": "2 F, with 2 F at 0.20 Å and MgCo at 0.62 Å beneath it as cut"}, "method": {"name": "r²SCAN+U (U = 2.3 eV on Co) on a slab, with HSE06 for the band edges that are marked so", "program": "dft", "known_error": "Magnets with a gap are untested, and on ten faces of other crystals ionisation energies were on average 0.8 eV too low in r²SCAN and 0.4 eV off in HSE06, and up to 1.7 and 1.1 too low. No slab in those tests had a U."}, "notes": ["The slab was started in the crystal's magnetic order, and no other was tried at the face.", "The band edges are the crystal's own, and leave out the face's states in the gap.", "The moments are sizes, for each element's outermost atoms, however deep those lie. Each is within a sphere whose radius is about 0.4 of its atom's shortest bond, so a change in that bond at the face changes the value by that alone.", "The cut breaks 5.5 Sr–F (2.44 Å), 2.7 Co–F (2.04 Å) and 2.7 Mg–F (1.99 Å) bonds per nm², for the two new faces together.", "The slab is bare and stoichiometric. A learned potential (PET-OMat) chose its cut and starting positions, from which r²SCAN+U relaxed it, with its middle held. A reconstruction may have been missed.", "The remaining notes are on the crystal's structure and ground state.", "In our tests on five chlorides and bromides, the gap in r²SCAN with a U was up to 1.5 eV too narrow. We have tested no fluoride, whose gap may be several eV too narrow.", "r²SCAN+U can choose the wrong magnetic order, or give one to a crystal that really has none."], "caution": "Some of these results are doubtful; see the notes after them.", "structure": {"cell": {"a": 5.3, "c": 10.347}, "sites": [["Sr", "2b", 0, 0, 0], ["Mg", "2c", "1/3", "2/3", 0.25], ["Co", "2d", "2/3", "1/3", 0.25], ["F", "12i", 0.0083, 0.3667, 0.1446]], "relaxed_in": "r²SCAN+U (U = 2.3 eV on Co)", "starting_structure": "a calculated one from the Alexandria database", "slab": {"atoms": 90, "thickness_A": 17.2, "surface_cell": {"a": 5.3, "b": 13.83, "gamma": 90.0}}}, "values": {"surface_energy_J_per_m2": 0.57, "ionisation_energy_eV": 6.68, "electron_affinity_eV": 2.61, "ionisation_energy_hse06_eV": 7.18, "electron_affinity_hse06_eV": 1.96, "gap_at_face_eV": 3.83, "filled_surface_states_above_valence_top_eV": 0.25, "tensile_surface_stress_averaged_over_directions_N_per_m": 0.7, "outer_atoms_move_out_from_slab_middle_A": {"F": -0.04}, "moment_within_spheres_of_topmost_atoms_μB": {"Co": 2.57}, "their_moment_within_spheres_in_the_crystal_μB": {"Co": 2.65}}, "ground_state": {"method": "r²SCAN+U", "program": "dft", "energy_above_hull_meV_per_atom": 25, "magnetic_order": "ferromagnetic", "kind_of_order_is_decided_in_this_method": false}, "notes_on_the_results": {"notes": ["In HSE06 the crystal and the slab may have their open shells in different states, so its band edges are less sure.", "In the slab's middle, the orbitals that have a U started from the crystal's own filling. Near its faces they went on from a thinner slab's, which had started from that too. The free atoms were slightly shaken. Some or all of the outer Co ions ended in another filling than the crystal's. The outer ions' other fillings weren't searched, and one may lie lower.", "The remaining notes are on the crystal's structure and ground state.", "The magnetic order is undecided, since the lowest states are too close to rank with confidence."]}, "run_times": {"this_property": ["The learned potential PET-OMat, first guess at the structure, which DFT may not use (18 atoms): 10 s on 4 vCPUs (AMD EPYC).", "The learned potential PET-OMat, screening and relaxations of candidate slabs, 4 runs: from 76 s (at most 96 atoms, 1 face) to 4.9 min (at most 96 atoms, 12 faces) on 16 vCPUs, summing to 10 min.", "r²SCAN+U relaxation in a fixed cell, 13 runs (spin-polarised): from 32 s (18 atoms, 48 k-points, 5 steps) to 15 min (90 atoms, 8 k-points, cell with vacuum, 8 steps) on 16 vCPUs, summing to 76 min.", "r²SCAN+U single point, 3 runs (18 atoms, spin-polarised): from 34 s (48 k-points) to 39 s (56 k-points) on 4 vCPUs (Intel Xeon), summing to 1.8 min.", "r²SCAN+U single point, 17 runs (spin-polarised, cell with vacuum): from 20 s (54 atoms, 6 k-points) to 11 min (90 atoms, 8 k-points) on 16 vCPUs, summing to 42 min.", "r²SCAN+U single point with band energies, 5 runs (90 atoms, 8 k-points, bands at 22 k-points, spin-polarised, cell with vacuum): 2.8 to 12 min each on 16 vCPUs, summing to 41 min.", "r²SCAN+U single point with band energies (18 atoms, 32 k-points, bands at 1 k-point, spin-polarised): 17 s on 4 vCPUs (Intel Xeon).", "HSE06 single point with band energies (18 atoms, 32 k-points, bands at 1 k-point, spin-polarised): 38 s on 16 vCPUs (AMD EPYC).", "HSE06 single point, 5 runs (54 atoms, spin-polarised, cell with vacuum): from 52 min to 4.8 h (both of those: 6 k-points) on 16 vCPUs, summing to 14 h.", "Together these used 266 vCPU-hours.", "These runs were for 5 cuts of its faces together."]}}